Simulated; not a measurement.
{"formula": "YbPtZn", "space_group": "Pnma", "property": "optical response and colour of a metal", "method": {"name": "r²SCAN", "program": "dft", "known_error": "In our tests on 21 metals, its reflectance near 633 nm missed the measured one by 4 percentage points in the median, but by 19 to 28 in copper, TiN and AuAl₂, and in an earlier test by 38 in VN."}, "notes": ["The spectrum is that of independent particles, without local fields or spin–orbit coupling. The free electrons' damping isn't calculated, but taken as 0.1 eV. The transitions between bands are smeared by 0.1 eV, and their lifetimes, which would smooth peaks and dips, are left out.", "A reflectance is a flat surface's at normal incidence, and the colour is that of its mirror reflection in daylight. They and ε are means over polarisations. The film is free-standing and has that mean ε, and the sunlight is AM1.5G. The sphere is far smaller than the wavelength, and a value for a range is a mean over photon energy.", "Correlation, which makes the electrons of a narrow f band heavier, is left out, so the real plasma energies are probably lower. r²SCAN misplaces the f levels of Yb, so the transitions from or to them are unreliable.", "The lowest plasmon is taken as the first energy at which ε₁ rises through zero with an ε₂ under 2, or under 5 if that zero is sharp. The strongest peak of energy loss can lie far higher. Over 8 eV ε₁ often grazes zero, so the plasmon can be many eV wide, and another zero could have counted. Its energy hasn't been tested against measurement.", "The remaining notes are on the crystal's structure and ground state.", "r²SCAN binds trivalent Yb too weakly, by about 0.6 eV for each Yb atom beyond its usual error, and divalent YbCl₂ by 0.4, in our tests against measurement. It also puts Yb's filled 4f levels too high, which narrows the gap of a compound of divalent Yb or closes it."], "caution": "The crystal's structure or ground state is in some doubt; see the notes after the results.", "values": {"unscreened_plasma_energy_of_free_electrons_eV": 3.44, "least_unscreened_plasma_energy_over_polarisations_eV": 3.04, "polarisation_of_plasmon_and_onset": "along b", "lowest_plasmon_eV": 13.82, "interband_onset_eV": null, "reflectance_percent": {"450 nm": 49, "550 nm": 55, "633 nm": 61, "650 nm": 61}, "permittivity_at_633_nm": {"ε1": -6.7, "ε2": 18}, "interband_ε2": {"0.5 eV": 80, "0.75 eV": 76, "1 eV": 37, "1.25 eV": 26, "1.5 eV": 24, "2 eV": 17, "3 eV": 11, "5 eV": 5.4}, "plasmonic_quality_−ε1/ε2_at_633_nm": 0.37, "colour_CIELAB": {"L*": 80, "a*": 1, "b*": 6, "C*": 6}, "sunlight_absorbed_by_an_opaque_piece_percent": 38, "daylight_through_a_10_nm_film_percent": 28, "width_of_hyperbolic_range_eV": 0.0, "absorption_of_a_small_sphere_in_water_um2_per_um3": {"400 to 700 nm": 20, "700 to 1350 nm": 5.2}, "mean_interband_ε2_from_800_to_2500_nm": 47}, "structure": {"cell": {"a": 6.936, "b": 4.197, "c": 7.872}, "sites": [["Yb", "4c", 0.0243, 0.25, 0.1879], ["Pt", "4c", 0.2716, 0.25, 0.8862], ["Zn", "4c", 0.1522, 0.25, 0.5704]], "relaxed_in": "r²SCAN", "starting_structure": "a calculated one from the Materials Project"}, "ground_state": {"method": "r²SCAN", "program": "dft", "energy_above_hull_meV_per_atom": 0, "magnetic_order": "none"}, "notes_on_the_results": {"notes": ["The free electrons' plasma energy is 3.44 eV (3.4 along a, 3.8 along b and 3.0 along c). The plasmon is given for light polarised along b, where the crystal conducts best. That polarisation's ε₁ first rises through zero at 0.56 eV, but with an ε₂ of 81 that is too damped to count as a plasmon. The lowest zero that is sharp, or has little loss, is the plasmon at 13.82 eV. By axis, the lowest plasmons are: 6.95 eV (a zero at 0.50 eV is too damped) along a, none under 8 eV (a zero at 0.56 eV is too damped) along b and none under 8 eV along c.", "For light polarised along b, the ε₂ of the transitions between bands is already over 1 at 0.3 eV, the lowest energy that is looked at, so no onset is given. A clear window, in which it stays under 1 just above the plasmon, is looked for only where the plasmon lies under 5 eV.", "At 633 nm, depending on the polarisation, it reflects 58% along a, 62% along b and 62% along c, a contrast of 4 points.", "The absorption of a small sphere of it in water has no strong, clear peak between 0.5 and 5 eV, but rises to 99 μm² per μm³ by 5 eV. The sphere's plasmon needs ε₁ near −3.5 and a small ε₂.", "From 6.95 eV to 8 eV, the highest that is looked at, ε₁ is negative for one polarisation and positive for another, and that is the widest of several such stretches. But to count as hyperbolic it has to be larger in size than ε₂ in both, and no such range is 0.05 eV wide. Within that stretch it comes nearest at 7.09 eV, where ε is 0.53 + 2.7i along a, −0.53 + 2.8i along b and −0.10 + 3.0i along c.", "The remaining notes are on the crystal's structure and ground state.", "Spin–orbit coupling takes the ground state's density of states at the Fermi level from 0.65 to 1.42 per eV per atom. So large a change may come from a sharp peak, and is then unreliable."]}, "run_times": {"this_property": ["r²SCAN single point with independent-particle optics (12 atoms, 280 k-points, 140-point k-mesh for the optics, 217 bands, k·p interpolation between the k-points): 4.5 min on 4 vCPUs (AMD EPYC)."]}}